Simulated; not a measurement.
{"formula": "SrRu2AsP", "space_group": "I4mm", "property": "Bader charges", "method": {"name": "r²SCAN, with Bader's analysis of the density", "program": "our DFT code", "known_error": "In our tests on over 100 crystals, our DFT code's and VASP's mean charges of an element differed by 0.01 e in the median, and by about 0.3 e at most, in perchlorates, where our DFT code's match a calculation with all the electrons."}, "notes": ["A Bader charge is not an oxidation state: in a salt it's usually smaller, and in an alloy it also counts how the atoms share the space.", "Our own script averages the atoms' charges, and gives any maximum of the density on a bond between two like atoms of a non-metal or metalloid to those atoms.", "Electrons between the atoms, as in an electride, count as an atom's unless the density has a maximum there."], "values": {"mean_charges_e": {"Sr": 1.45, "Ru": -0.21, "As": -0.5, "P": -0.54}, "mean_basin_volumes_Å3": {"Sr": 18.7, "Ru": 17.9, "As": 21.8, "P": 19.3}}, "structure": {"cell": {"a": 4.09, "c": 11.423}, "sites": [["Sr", "2a", 0, 0, 0], ["Ru", "4b", 0, 0.5, 0.2428], ["As", "2a", 0, 0, 0.3565], ["P", "2a", 0, 0, 0.6501]], "relaxed_in": "r²SCAN", "starting_structure": "a calculated one from the Open Quantum Materials Database"}, "ground_state": {"method": "r²SCAN", "program": "our DFT code", "energy_above_hull_meV_per_atom": 0, "magnetic_order": "none"}, "run_times": {"this_property": ["Our DFT code, r²SCAN single point with Bader charges (5 atoms, 864 k-points): 20 s on 4 vCPUs (AMD EPYC)."]}}